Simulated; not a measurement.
{"formula": "NiRu3Sb8", "space_group": "P2/m", "property": "relaxed structure and formation energy", "method": {"name": "r²SCAN", "program": "dft", "known_error": "On compounds other than oxides and halides in our tests, it missed measured formation enthalpies by 0.06 eV per atom and volumes by 1.6% on average. Its competing phases and elements may have used any of our builds. Put on one zero, their energies agreed within 0.13 meV per atom in nine of ten, but about one magnetic run in fifty ended in another state."}, "notes": ["A learned potential took the relaxation's first steps, and DFT finished it. No distortion of lower symmetry was looked for, except any that an order of spins or orbitals brings, so the crystal may be unstable against one.", "The values with spin–orbit coupling rest on a further run, with no atom moved and the spins started along c. All the others leave it out.", "The hull is built from a list of measured and predicted phases of these elements, in the same method. Most of those were relaxed by a learned potential and then loosely by DFT, which in a few left the potential's cell as it was.", "In our tests the cohesive energies of 22 transition metals missed by 0.4 eV per atom on average, and a compound carries its elements' errors in proportion.", "The states at the Fermi level are averaged over about 0.1 eV.", "A label such as Ru1 counts that element's sites, in the structure's order.", "The formation energy is relative to ferromagnetic fcc Ni, hcp Ru and rhombohedral Sb.", "Our list of phases has no other structure of this formula, so none was compared."], "caution": "Some of these results are doubtful; see the notes after them.", "structure": {"cell": {"a": 5.875, "b": 3.302, "c": 13.268, "beta": 90.06}, "sites": [["Ni", "1a", 0, 0, 0], ["Ru", "1c", 0, 0, 0.5], ["Ru", "2n", 0.4975, 0.5, 0.2458], ["Sb", "2m", 0.1837, 0, 0.8218], ["Sb", "2m", 0.1875, 0, 0.3199], ["Sb", "2n", 0.3049, 0.5, 0.0674], ["Sb", "2n", 0.3158, 0.5, 0.5719]], "relaxed_in": "r²SCAN", "before_relaxation": {"source": "a calculated one, made by putting other elements into a structure from the Materials Project or the Crystallography Open Database and relaxing it with the learned potential PET-OMat", "space_group": "P2/m", "cell": {"a": 5.942, "b": 3.277, "c": 13.347, "beta": 90}, "sites": [["Ni", "1a", 0, 0, 0], ["Ru", "1c", 0, 0, 0.5], ["Ru", "2n", 0.499, 0.5, 0.2464], ["Sb", "2m", 0.1804, 0, 0.8218], ["Sb", "2m", 0.187, 0, 0.3207], ["Sb", "2n", 0.3064, 0.5, 0.0684], ["Sb", "2n", 0.3169, 0.5, 0.5713]]}}, "values": {"formation_energy_eV_per_atom": -0.241, "energy_above_hull_meV_per_atom": 25, "cohesive_energy_eV_per_atom": 3.9, "band_gap_eV": 0.0, "states_at_fermi_level_per_eV_per_atom": 0.27, "unenhanced_sommerfeld_coefficient_mJ_per_K2_per_mol_of_atoms": 0.64, "density_g_per_cm3": 8.62, "volume_Å3_per_atom": 21.45, "magnetic_order": "ferromagnetic", "kind_of_order_is_decided_in_this_method": false, "net_moment_μB_per_formula_unit": 0.61, "formation_energy_with_spin_orbit_eV_per_atom": -0.238, "band_gap_with_spin_orbit_eV": 0.0, "states_at_fermi_level_with_spin_orbit_per_eV_per_atom": 0.28, "dimensions_of_bonding": 3, "is_polar": false, "nearest_neighbours_Å": {"Ni–Sb": 2.59, "Ru–Sb": 2.62}, "neighbours": {"Ni": "6 Sb (4 at 2.59 and 2 at 2.60 Å) [octahedron, angles 79 to 101°]", "Ru1 and Ru2": "6 Sb at 2.62 to 2.66 Å [octahedron, angles 77 to 103°]", "Sb1": "1 Ni at 2.60 Å, 2 Ru at 2.65 Å and 1 Sb at 2.88 Å", "Sb2 and Sb4": "3 Ru at 2.63 to 2.66 Å and 1 Sb at 2.88 to 2.89 Å", "Sb3": "2 Ni at 2.59 Å, 1 Ru at 2.62 Å and 1 Sb at 2.91 Å"}, "shortest_distances_of_other_pairs_Å": {"Ni–Ni": 3.3, "Ru–Ru": 3.3}, "lowest_mixture_of_other_formulas": [{"formula": "RuSb2", "space_group": "Pnnm", "share_of_atoms": 0.667, "formation_energy_eV_per_atom": -0.286, "structure_is_from": "the Materials Project"}, {"formula": "NiRuSb6", "space_group": "C2/m", "share_of_atoms": 0.222, "formation_energy_eV_per_atom": -0.212, "structure_is_from": "the Materials Project"}, {"formula": "NiSb", "space_group": "P6_3/mmc", "share_of_atoms": 0.111, "formation_energy_eV_per_atom": -0.255, "structure_is_from": "the Materials Project"}], "energy_above_that_mixture_meV_per_atom": 25}, "notes_on_the_results": {"notes": ["The magnetic order is undecided, since the lowest states are too close to rank with confidence. DFT often gives a metal weak moments that the real one lacks, so this one's may not be real."]}, "run_times": {"relaxation_and_ground_state": ["The learned potential PET-OMat, first guess at the structure, which DFT may not use (12 atoms): 14 s on 4 vCPUs (AMD EPYC).", "r²SCAN single point, 2 runs (12 atoms): 13 s (140 k-points, light settings) and 19 s (36 k-points, spin-polarised) on 4 vCPUs (AMD EPYC).", "r²SCAN single point, 26 runs (spin-polarised): from 9 s (12 atoms, 140 k-points, light settings) to 81 s (48 atoms, 32 k-points, light settings) on 16 vCPUs (AMD EPYC), summing to 15 min.", "r²SCAN relaxation (12 atoms, 160 k-points, spin-polarised, 6 steps): 25 s on 16 vCPUs (AMD EPYC).", "r²SCAN single point with band energies (12 atoms, 384 k-points, bands at 255 k-points, spin-polarised): 44 s on 16 vCPUs (AMD EPYC).", "r²SCAN single point with density of states (12 atoms, 90 k-points, 720-point k-mesh for the density of states, spin-polarised): 15 s on 16 vCPUs (AMD EPYC).", "r²SCAN+SOC single point with density of states (12 atoms, 90 k-points, 720-point k-mesh for the density of states): 99 s on 16 vCPUs (AMD EPYC).", "Together these used 4.9 vCPU-hours."]}}